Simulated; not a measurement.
{"formula": "Y3Mg3PdGe2", "space_group": "P-62m", "property": "relaxed structure and formation energy", "method": {"name": "r²SCAN", "program": "dft", "known_error": "On alloys and other crystals with few anions or none in our tests, it missed measured formation enthalpies by 0.05 eV per atom and volumes by 1.5% on average. Its competing phases and elements may have used one too. Put on one zero, their energies agreed within 0.13 meV per atom in nine of ten, but about one magnetic run in fifty ended in another state."}, "notes": ["A learned potential took the relaxation's first steps, and DFT finished it. No distortion of lower symmetry was looked for, except any that an order of spins or orbitals brings, so the crystal may be unstable against one.", "The hull is built from a list of measured and predicted phases of these elements, in the same method. Most of those were relaxed by a learned potential and then loosely by DFT, which in a few left the potential's cell as it was.", "In our tests the cohesive energies of 22 transition metals missed by 0.4 eV per atom on average, and a compound carries its elements' errors in proportion.", "The states at the Fermi level are averaged over about 0.1 eV.", "Our list of phases has no other structure of this formula, so none was compared."], "values": {"formation_energy_eV_per_atom": -0.812, "energy_above_hull_meV_per_atom": 0, "cohesive_energy_eV_per_atom": 4.07, "band_gap_eV": 0.0, "states_at_fermi_level_per_eV_per_atom": 0.28, "unenhanced_sommerfeld_coefficient_mJ_per_K2_per_mol_of_atoms": 0.66, "density_g_per_cm3": 5.02, "volume_Å3_per_atom": 21.75, "magnetic_order": "none", "dimensions_of_bonding": 3, "is_polar": false, "nearest_neighbours_Å": {"Mg–Pd": 2.76, "Mg–Ge": 2.83, "Y–Pd": 3.04}, "neighbours": {"Y": "1 Pd at 3.04 Å, 4 Ge at 3.05 Å and 6 Mg (2 at 3.28 and 4 at 3.39 Å)", "Mg": "2 Pd at 2.76 Å, 2 Ge at 2.83 Å, 2 Mg at 3.03 Å and 6 Y (2 at 3.28 and 4 at 3.39 Å)", "Pd": "6 Mg at 2.76 Å and 3 Y at 3.04 Å", "Ge": "3 Mg at 2.83 Å and 6 Y at 3.05 Å"}, "shortest_distances_of_other_pairs_Å": {"Y–Y": 3.79}, "lowest_mixture_of_other_formulas": [{"formula": "YMgGe", "space_group": "I4/mmm", "share_of_atoms": 0.667, "formation_energy_eV_per_atom": -0.754, "structure_is_by_analogy": true}, {"formula": "YMgPd", "space_group": "P-62m", "share_of_atoms": 0.333, "formation_energy_eV_per_atom": -0.688, "structure_is_from": "the Materials Project"}], "energy_above_that_mixture_meV_per_atom": -79}, "structure": {"cell": {"a": 7.285, "c": 4.258}, "sites": [["Y", "3f", 0.4168, 0, 0], ["Mg", "3g", 0.7596, 0, 0.5], ["Pd", "1a", 0, 0, 0], ["Ge", "2d", "1/3", "2/3", 0.5]], "relaxed_in": "r²SCAN", "before_relaxation": {"source": "a guess, made by putting other elements into another crystal's structure, and relaxing or resizing it with learned potentials", "space_group": "P-62m", "cell": {"a": 7.256, "c": 4.29}, "sites": [["Y", "3f", 0.4148, 0, 0], ["Mg", "3g", 0.7602, 0, 0.5], ["Pd", "1a", 0, 0, 0], ["Ge", "2d", "1/3", "2/3", 0.5]]}}, "notes_on_the_results": {"notes": ["The formation energy is relative to hcp Y (ferromagnetic in r²SCAN, unlike the real metal; the moments lower it by about 40 meV per atom), hcp Mg, fcc Pd (ferromagnetic in r²SCAN, unlike the real metal; the moments lower it by about 10 meV per atom) and diamond Ge.", "The relaxed crystal is itself among the listed phases, one built by analogy with a form of Y₃PdAl₃Ge₂.", "No lower state came from starting with parallel spins."]}, "run_times": {"relaxation_and_ground_state": ["The learned potential PET-MAD, first guess at the structure, which DFT may not use (9 atoms): 15 s on 4 vCPUs (AMD EPYC).", "r²SCAN single point, 5 runs (9 atoms): from 14 s (200 k-points, light settings) to 32 s (588 k-points) on 4 vCPUs (AMD EPYC), summing to 1.8 min.", "r²SCAN relaxation (9 atoms, 225 k-points, 4 steps): 21 s on 4 vCPUs (AMD EPYC).", "r²SCAN single point with band energies (9 atoms, 324 k-points, bands at 120 k-points): 14 s on 16 vCPUs (AMD EPYC).", "Together these used 13 vCPU-minutes."]}}